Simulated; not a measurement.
{"formula": "Sc5Pd4Sn", "space_group": "P4/mmm", "property": "plasma frequency and Fermi velocity", "method": {"name": "r²SCAN", "program": "The DFT code and BoltzTraP2 26.3.1", "known_error": "In our tests on 28 metals, its plasma frequencies missed the measured ones by 13% in the median and were mostly too high, most of all in the magnets Fe and FeSn, at 1.7 and 2.6 times the measured."}, "notes": ["BoltzTraP2 interpolated the bands from 1848 irreducible k-points. The sums over the Fermi surface are at 300 K, without spin–orbit coupling. The plasma frequency is Drude's, unscreened. All electrons are taken to have one mean free path λ, which isn't calculated. Correlations that make electrons heavier are left out."], "values": {"plasma_frequency_eV": 4.53, "rms_fermi_velocity_1e5_m_per_s": 4.73, "resistivity_times_mean_free_path_1e-16_ohm_m2": 12.4, "lowest_plasma_frequency_eV": 2.99, "highest_plasma_frequency_eV": 5.13, "resistivity_times_mean_free_path_along_best_axis_1e-16_ohm_m2": 10.2, "resistivity_times_mean_free_path_along_worst_axis_1e-16_ohm_m2": 22.5}, "structure": {"cell": {"a": 3.295, "c": 17.355}, "sites": [["Sc", "1a", 0, 0, 0], ["Sc", "2g", 0, 0, 0.1895], ["Sc", "2g", 0, 0, 0.3789], ["Pd", "2h", 0.5, 0.5, 0.0935], ["Pd", "2h", 0.5, 0.5, 0.2826], ["Sn", "1d", 0.5, 0.5, 0.5]], "relaxed_in": "r²SCAN", "starting_structure": "a calculated one from the Alexandria database"}, "ground_state": {"method": "r²SCAN", "program": "dft", "energy_above_hull_meV_per_atom": 44, "magnetic_order": "none"}, "notes_on_the_results": {"notes": ["The plasma frequency is 5.13 eV in the ab plane and 2.99 along c, with a root mean square of 4.53. On their own k-mesh, these sums have 0.66 states per eV and atom at the Fermi level.", "The resistivity times λ is 10.2 × 10⁻¹⁶ Ω m² in the ab plane and 22.5 along c, with a harmonic mean of 12.4."]}, "run_times": {"this_property": ["r²SCAN single point with band energies (10 atoms, 288 k-points, bands at 56 k-points): 20 s on 4 vCPUs (AMD EPYC).", "r²SCAN single point with band energies, 9 runs (10 atoms, 288 k-points): from 12 s (bands at 128 k-points) to 30 s (bands at 720 k-points) on 16 vCPUs (AMD EPYC), summing to 3.4 min.", "BoltzTraP2, band interpolation and Boltzmann transport, 5 runs (10 atoms, 10 bands): from 8 s (128 irreducible k-points) to 29 s (1,848 irreducible k-points) on 4 vCPUs (AMD EPYC), summing to 66 s.", "Together these used 59 vCPU-minutes."]}}